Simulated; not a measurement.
{"material": "amorphous Pr₀.₇Ta₀.₃O₁.₈ on GaN", "family": "amorphous insulators on GaN and silicon carbide", "design": {"channel": "GaN", "host": "Pr", "guest": "Ta", "share": 0.3, "nitrogen": 0}, "what": "one periodic stack of amorphous Pr₀.₇Ta₀.₃O₁.₈ and GaN(0001), with two interfaces", "formula": "Ga120Pr25Ta11H18N120O74", "method": "Quenched from the melt with the learned potential PET-MAD, and partly relaxed in r²SCAN (our DFT code) with the channel's inner planes held. The barriers use this stack's line-up, HSE06 edges for the channel, and dielectric-dependent PBE0 edges for the vibrating glass. The channel is two mirrored halves, whose backs are capped with hydrogen and face each other across a gap.", "check_against_measurements": {"summary": "Barriers for holes were compared with 18 photoemission values from three groups, mostly of simple oxides on GaN. A change of insulator within one group's values was 0.63 eV off, against 1.03 eV for predicting no change, but among the metal oxides alone it was hardly better than predicting no change. Barriers for electrons failed the same check (1.6 eV off, no better than no change), and oxynitrides, the interface's own dipole and the other properties are unchecked.", "properties": {"barrier for holes": {"bar": "missed, with an error in a change of 0.63 eV, where 0.5 was allowed and predicting no change gives 1.03", "least_change_taken_as_resolved": "0.65 eV"}}, "failed": {"barrier for electrons": "an error in a change of 1.63 eV, against a bar of 0.50 and 1.60 for predicting no change"}}, "known_limit": "Against 12 measured cases on GaN and SiC, ten of this method's conduction edges were within about 0.8 eV, as often high as low. MgO's was about 3 eV too low, and that of an oxide of Al and Ti 1.5 eV too high. So a change in the barrier for electrons between insulators was no better than predicting none. Where our DFT code holds a lanthanide's 4f shell in the core, it uses pslibrary's PAW files with an added f projector. That projector was set by agreement with VASP, so a repeat in VASP isn't wholly independent.", "caveats": ["The learned potential treated Pr as La. DFT has Pr with its 4f shell in the core, so the edges leave out any 4f levels.", "By our own rule, a cell is partly crystallised if its cations' strongest Bragg peak is over half a perfect crystal's. Glassy ones have 0.15 to 0.4 of it, and some lie between.", "The hybrid's gaps of these glasses can miss those of real films by about 2 eV either way. Silica's is 9.9 eV against a measured 8.9 (Afanas'ev and Stesmans, 2000), and MgO's barriers on GaN are 2.3 eV for holes and 0.1 for electrons, against a measured 1.2 and 2.8 (Supardan and colleagues, 2019)."], "quench_ps": 13.8, "partly_crystallised": false, "strongest_bragg_peak_of_the_cations": 0.298, "barriers_ev": {"electrons": 1.878, "holes": 0.412}, "r2scan_gap_at_one_k_point_ev": 2.249, "largest_force_left_ev_angstrom": 0.316, "structure_from_learned_potential": {"lattice_angstrom": [[9.567, 5.524, 0.0], [-9.567, 5.524, 0.0], [0.0, 0.0, 47.124]], "sites_fractional": [["Ga", 0.0011, 0.5023, 0.5991], ["Ga", 0.1756, 0.8399, 0.597], ["Ga", 0.0045, 0.999, 0.5856], ["Ga", 0.1547, 0.3192, 0.597], ["Ga", 0.328, 0.6631, 0.5924], ["Ga", 0.3394, 0.168, 0.5942], ["Ga", 0.4886, 0.4948, 0.5953], ["Ga", 0.6626, 0.8292, 0.5955], ["Ga", 0.503, 0.0031, 0.5942], ["Ga", 0.6686, 0.3489, 0.5966], ["Ga", 0.8386, 0.6771, 0.5978], ["Ga", 0.8318, 0.1685, 0.5965], ["N", 0.1637, 0.6682, 0.5825], ["N", 0.3373, 0.0015, 0.5807], ["N", 0.1717, 0.1664, 0.5804], ["N", 0.3212, 0.4917, 0.5819], ["N", 0.4997, 0.8325, 0.5814], ["N", 0.5, 0.3369, 0.5811], ["N", 0.6627, 0.6635, 0.5831], ["N", 0.8332, 0.9979, 0.5828], ["N", 0.6682, 0.175, 0.5831], ["N", 0.8399, 0.5105, 0.583], ["N", 0.0068, 0.8334, 0.581], ["N", 0.9971, 0.3334, 0.5828], ["Ga", 0.1647, 0.6662, 0.5407], ["Ga", 0.3333, 0.9996, 0.5399], ["Ga", 0.1701, 0.1697, 0.5388], ["Ga", 0.3318, 0.4984, 0.5402], ["Ga", 0.4999, 0.8334, 0.5398], ["Ga", 0.501, 0.3342, 0.54], ["Ga", 0.6664, 0.6656, 0.5409], ["Ga", 0.8309, 0.0, 0.5395], ["Ga", 0.6669, 0.1688, 0.5409], ["Ga", 0.8349, 0.5014, 0.5414], ["Ga", 0.0007, 0.8298, 0.5393], ["Ga", 0.0, 0.3345, 0.5411], ["N", 0.0, 0.5, 0.5267], ["N", 0.1667, 0.8333, 0.5267], ["N", 0.0, 0.0, 0.5267], ["N", 0.1667, 0.3333, 0.5267], ["N", 0.3333, 0.6667, 0.5267], ["N", 0.3333, 0.1667, 0.5267], ["N", 0.5, 0.5, 0.5267], ["N", 0.6667, 0.8333, 0.5267], ["N", 0.5, 0.0, 0.5267], ["N", 0.6667, 0.3333, 0.5267], ["N", 0.8333, 0.6667, 0.5267], ["N", 0.8333, 0.1667, 0.5267], ["Ga", 0.0, 0.5, 0.4852], ["Ga", 0.1667, 0.8333, 0.4852], ["Ga", 0.0, 0.0, 0.4852], ["Ga", 0.1667, 0.3333, 0.4852], ["Ga", 0.3333, 0.6667, 0.4852], ["Ga", 0.3333, 0.1667, 0.4852], ["Ga", 0.5, 0.5, 0.4852], ["Ga", 0.6667, 0.8333, 0.4852], ["Ga", 0.5, 0.0, 0.4852], ["Ga", 0.6667, 0.3333, 0.4852], ["Ga", 0.8333, 0.6667, 0.4852], ["Ga", 0.8333, 0.1667, 0.4852], ["N", 0.1667, 0.6667, 0.4716], ["N", 0.3333, 1.0, 0.4716], ["N", 0.1667, 0.1667, 0.4716], ["N", 0.3333, 0.5, 0.4716], ["N", 0.5, 0.8333, 0.4716], ["N", 0.5, 0.3333, 0.4716], ["N", 0.6667, 0.6667, 0.4716], ["N", 0.8333, 1.0, 0.4716], ["N", 0.6667, 0.1667, 0.4716], ["N", 0.8333, 0.5, 0.4716], ["N", 0.0, 0.8333, 0.4716], ["N", 1.0, 0.3333, 0.4716], ["Ga", 0.1667, 0.6667, 0.4301], ["Ga", 0.3333, 1.0, 0.4301], ["Ga", 0.1667, 0.1667, 0.4301], ["Ga", 0.3333, 0.5, 0.4301], ["Ga", 0.5, 0.8333, 0.4301], ["Ga", 0.5, 0.3333, 0.4301], ["Ga", 0.6667, 0.6667, 0.4301], ["Ga", 0.8333, 1.0, 0.4301], ["Ga", 0.6667, 0.1667, 0.4301], ["Ga", 0.8333, 0.5, 0.4301], ["Ga", 0.0, 0.8333, 0.4301], ["Ga", 1.0, 0.3333, 0.4301], ["N", 0.0, 0.5, 0.4165], ["N", 0.1667, 0.8333, 0.4165], ["N", 0.0, 0.0, 0.4165], ["N", 0.1667, 0.3333, 0.4165], ["N", 0.3333, 0.6667, 0.4165], ["N", 0.3333, 0.1667, 0.4165], ["N", 0.5, 0.5, 0.4165], ["N", 0.6667, 0.8333, 0.4165], ["N", 0.5, 0.0, 0.4165], ["N", 0.6667, 0.3333, 0.4165], ["N", 0.8333, 0.6667, 0.4165], ["N", 0.8333, 0.1667, 0.4165], ["Ga", 0.0, 0.5, 0.3749], ["Ga", 0.1667, 0.8333, 0.3749], ["Ga", 0.0, 0.0, 0.3749], ["Ga", 0.1667, 0.3333, 0.3749], ["Ga", 0.3333, 0.6667, 0.3749], ["Ga", 0.3333, 0.1667, 0.3749], ["Ga", 0.5, 0.5, 0.3749], ["Ga", 0.6667, 0.8333, 0.3749], ["Ga", 0.5, 0.0, 0.3749], ["Ga", 0.6667, 0.3333, 0.3749], ["Ga", 0.8333, 0.6667, 0.3749], ["Ga", 0.8333, 0.1667, 0.3749], ["N", 0.1667, 0.6667, 0.3614], ["N", 0.3333, 1.0, 0.3614], ["N", 0.1667, 0.1667, 0.3614], ["N", 0.3333, 0.5, 0.3614], ["N", 0.5, 0.8333, 0.3614], ["N", 0.5, 0.3333, 0.3614], ["N", 0.6667, 0.6667, 0.3614], ["N", 0.8333, 1.0, 0.3614], ["N", 0.6667, 0.1667, 0.3614], ["N", 0.8333, 0.5, 0.3614], ["N", 0.0, 0.8333, 0.3614], ["N", 1.0, 0.3333, 0.3614], ["H", 0.3333, 1.0, 0.3397], ["H", 0.1667, 0.1667, 0.3397], ["H", 0.3333, 0.5, 0.3397], ["H", 0.5, 0.8333, 0.3397], ["H", 0.6667, 0.6667, 0.3397], ["H", 0.6667, 0.1667, 0.3397], ["H", 0.8333, 0.5, 0.3397], ["H", 0.0, 0.8333, 0.3397], ["H", 1.0, 0.3333, 0.3397], ["Ga", 0.9941, 0.494, 0.9969], ["Ga", 0.1655, 0.8303, 0.0073], ["Ga", 0.001, 0.9986, 0.9984], ["Ga", 0.1688, 0.335, 0.9972], ["Ga", 0.3336, 0.6624, 0.0021], ["Ga", 0.3321, 0.1675, 0.9988], ["Ga", 0.5001, 0.4959, 0.002], ["Ga", 0.6641, 0.8262, 0.9997], ["Ga", 0.5012, 0.9939, 0.0011], ["Ga", 0.6625, 0.3289, 0.9974], ["Ga", 0.8316, 0.6584, 0.9983], ["Ga", 0.8332, 0.1643, 0.0071], ["N", 0.1624, 0.6603, 0.013], ["N", 0.3346, 0.9987, 0.013], ["N", 0.1645, 0.1664, 0.0127], ["N", 0.3322, 0.496, 0.0141], ["N", 0.5004, 0.8293, 0.0147], ["N", 0.4992, 0.3281, 0.0139], ["N", 0.6692, 0.6645, 0.0134], ["N", 0.8316, 0.9948, 0.0128], ["N", 0.6648, 0.1634, 0.0135], ["N", 0.8304, 0.4925, 0.0128], ["N", 0.9976, 0.8303, 0.0132], ["N", 0.0012, 0.3325, 0.0128], ["Ga", 0.1656, 0.6639, 0.0557], ["Ga", 0.3349, 0.002, 0.0557], ["Ga", 0.1667, 0.1673, 0.0543], ["Ga", 0.3331, 0.4985, 0.0554], ["Ga", 0.5006, 0.8328, 0.0557], ["Ga", 0.5004, 0.3325, 0.055], ["Ga", 0.6673, 0.6663, 0.055], ["Ga", 0.8331, 0.9977, 0.0556], ["Ga", 0.6654, 0.1675, 0.0557], ["Ga", 0.8328, 0.4987, 0.0542], ["Ga", 0.9975, 0.8327, 0.0555], ["Ga", 0.0026, 0.3354, 0.0552], ["N", 0.0, 0.5, 0.0687], ["N", 0.1667, 0.8333, 0.0687], ["N", 0.0, 0.0, 0.0687], ["N", 0.1667, 0.3333, 0.0687], ["N", 0.3333, 0.6667, 0.0687], ["N", 0.3333, 0.1667, 0.0687], ["N", 0.5, 0.5, 0.0687], ["N", 0.6667, 0.8333, 0.0687], ["N", 0.5, 0.0, 0.0687], ["N", 0.6667, 0.3333, 0.0687], ["N", 0.8333, 0.6667, 0.0687], ["N", 0.8333, 0.1667, 0.0687], ["Ga", 0.0, 0.5, 0.1102], ["Ga", 0.1667, 0.8333, 0.1102], ["Ga", 0.0, 0.0, 0.1102], ["Ga", 0.1667, 0.3333, 0.1102], ["Ga", 0.3333, 0.6667, 0.1102], ["Ga", 0.3333, 0.1667, 0.1102], ["Ga", 0.5, 0.5, 0.1102], ["Ga", 0.6667, 0.8333, 0.1102], ["Ga", 0.5, 0.0, 0.1102], ["Ga", 0.6667, 0.3333, 0.1102], ["Ga", 0.8333, 0.6667, 0.1102], ["Ga", 0.8333, 0.1667, 0.1102], ["N", 0.1667, 0.6667, 0.1238], ["N", 0.3333, 1.0, 0.1238], ["N", 0.1667, 0.1667, 0.1238], ["N", 0.3333, 0.5, 0.1238], ["N", 0.5, 0.8333, 0.1238], ["N", 0.5, 0.3333, 0.1238], ["N", 0.6667, 0.6667, 0.1238], ["N", 0.8333, 1.0, 0.1238], ["N", 0.6667, 0.1667, 0.1238], ["N", 0.8333, 0.5, 0.1238], ["N", 0.0, 0.8333, 0.1238], ["N", 1.0, 0.3333, 0.1238], ["Ga", 0.1667, 0.6667, 0.1653], ["Ga", 0.3333, 1.0, 0.1653], ["Ga", 0.1667, 0.1667, 0.1653], ["Ga", 0.3333, 0.5, 0.1653], ["Ga", 0.5, 0.8333, 0.1653], ["Ga", 0.5, 0.3333, 0.1653], ["Ga", 0.6667, 0.6667, 0.1653], ["Ga", 0.8333, 1.0, 0.1653], ["Ga", 0.6667, 0.1667, 0.1653], ["Ga", 0.8333, 0.5, 0.1653], ["Ga", 0.0, 0.8333, 0.1653], ["Ga", 1.0, 0.3333, 0.1653], ["N", 0.0, 0.5, 0.1789], ["N", 0.1667, 0.8333, 0.1789], ["N", 0.0, 0.0, 0.1789], ["N", 0.1667, 0.3333, 0.1789], ["N", 0.3333, 0.6667, 0.1789], ["N", 0.3333, 0.1667, 0.1789], ["N", 0.5, 0.5, 0.1789], ["N", 0.6667, 0.8333, 0.1789], ["N", 0.5, 0.0, 0.1789], ["N", 0.6667, 0.3333, 0.1789], ["N", 0.8333, 0.6667, 0.1789], ["N", 0.8333, 0.1667, 0.1789], ["Ga", 0.0, 0.5, 0.2205], ["Ga", 0.1667, 0.8333, 0.2205], ["Ga", 0.0, 0.0, 0.2205], ["Ga", 0.1667, 0.3333, 0.2205], ["Ga", 0.3333, 0.6667, 0.2205], ["Ga", 0.3333, 0.1667, 0.2205], ["Ga", 0.5, 0.5, 0.2205], ["Ga", 0.6667, 0.8333, 0.2205], ["Ga", 0.5, 0.0, 0.2205], ["Ga", 0.6667, 0.3333, 0.2205], ["Ga", 0.8333, 0.6667, 0.2205], ["Ga", 0.8333, 0.1667, 0.2205], ["N", 0.1667, 0.6667, 0.234], ["N", 0.3333, 1.0, 0.234], ["N", 0.1667, 0.1667, 0.234], ["N", 0.3333, 0.5, 0.234], ["N", 0.5, 0.8333, 0.234], ["N", 0.5, 0.3333, 0.234], ["N", 0.6667, 0.6667, 0.234], ["N", 0.8333, 1.0, 0.234], ["N", 0.6667, 0.1667, 0.234], ["N", 0.8333, 0.5, 0.234], ["N", 0.0, 0.8333, 0.234], ["N", 1.0, 0.3333, 0.234], ["H", 0.3333, 1.0, 0.2557], ["H", 0.1667, 0.1667, 0.2557], ["H", 0.3333, 0.5, 0.2557], ["H", 0.5, 0.8333, 0.2557], ["H", 0.6667, 0.6667, 0.2557], ["H", 0.6667, 0.1667, 0.2557], ["H", 0.8333, 0.5, 0.2557], ["H", 0.0, 0.8333, 0.2557], ["H", 1.0, 0.3333, 0.2557], ["O", 0.2217, 0.6927, 0.8688], ["Ta", 0.8103, 0.076, 0.7272], ["Ta", 0.7435, 0.9599, 0.8806], ["Ta", 0.4915, 0.8171, 0.9405], ["Pr", 0.6509, 0.5742, 0.6589], ["Pr", 0.3788, 0.1374, 0.793], ["O", 0.9707, 0.7858, 0.6977], ["Pr", 0.018, 0.417, 0.7317], ["O", 0.3425, 0.6727, 0.9632], ["O", 0.1732, 0.6592, 0.7221], ["O", 0.9583, 0.3929, 0.8888], ["Pr", 0.7919, 0.3084, 0.6623], ["Ta", 0.5066, 0.5084, 0.9251], ["O", 0.9425, 0.98, 0.8097], ["O", 0.6086, 0.9309, 0.9081], ["O", 0.7797, 0.2042, 0.7516], ["O", 0.8173, 0.8411, 0.8846], ["O", 0.073, 0.3976, 0.7798], ["O", 0.4957, 0.9825, 0.6337], ["O", 0.3245, 0.8129, 0.921], ["Pr", 0.6856, 0.629, 0.8559], ["O", 0.3745, 0.5699, 0.8306], ["O", 0.9617, 0.8394, 0.757], ["O", 0.1564, 0.929, 0.8016], ["O", 0.0066, 0.4988, 0.6383], ["O", 0.6484, 0.8386, 0.6361], ["O", 0.8036, 0.1246, 0.8561], ["O", 0.503, 0.4867, 0.9632], ["O", 0.6231, 0.841, 0.8521], ["O", 0.4541, 0.4871, 0.634], ["Pr", 0.41, 0.8264, 0.8371], ["O", 0.478, 0.6899, 0.6816], ["O", 0.3243, 0.1606, 0.9604], ["Pr", 0.8121, 0.4501, 0.9252], ["O", 0.4071, 0.3381, 0.9067], ["O", 0.8209, 0.1412, 0.635], ["Pr", 0.3166, 0.3444, 0.8502], ["O", 0.183, 0.9746, 0.9124], ["O", 0.2889, 0.346, 0.796], ["O", 0.7471, 0.9328, 0.7672], ["O", 0.3688, 0.86, 0.679], ["O", 0.2781, 0.1266, 0.8369], ["O", 0.2081, 0.6577, 0.8062], ["Pr", 0.0889, 0.7054, 0.674], ["O", 0.6389, 0.8128, 0.9603], ["Ta", 0.3685, 0.0413, 0.6587], ["Ta", 0.8197, 0.822, 0.7813], ["O", 0.0375, 0.6811, 0.9091], ["O", 0.1738, 0.3502, 0.8944], ["Ta", 0.4709, 0.8064, 0.6536], ["O", 0.2026, 0.8714, 0.6353], ["O", 0.3637, 0.5905, 0.7646], ["O", 0.987, 0.1412, 0.7461], ["O", 0.0673, 0.1212, 0.8579], ["O", 0.9219, 0.553, 0.7609], ["O", 0.1737, 0.3544, 0.9584], ["Pr", 0.0918, 0.022, 0.7224], ["O", 0.5037, 0.0549, 0.8168], ["O", 0.8, 0.513, 0.8585], ["Pr", 0.4116, 0.408, 0.741], ["O", 0.2347, 0.0214, 0.6847], ["Ta", 0.214, 0.8405, 0.8915], ["Pr", 0.8934, 0.9983, 0.653], ["O", 0.684, 0.4055, 0.6341], ["Pr", 0.1694, 0.536, 0.9257], ["Pr", 0.01, 0.5455, 0.8465], ["Ta", 0.089, 0.9832, 0.8349], ["Pr", 0.9273, 0.812, 0.9267], ["Pr", 0.6294, 0.2325, 0.8528], ["O", 0.509, 0.9742, 0.9619], ["O", 0.9949, 0.4819, 0.9583], ["Pr", 0.5273, 0.1378, 0.7301], ["O", 0.1203, 0.2534, 0.6342], ["O", 0.641, 0.2572, 0.9004], ["Pr", 0.1397, 0.7566, 0.7695], ["O", 0.3672, 0.166, 0.6324], ["O", 0.5831, 0.4905, 0.7046], ["O", 0.805, 0.7051, 0.814], ["O", 0.9138, 0.1069, 0.9032], ["O", 0.8527, 0.7499, 0.6341], ["O", 0.3118, 0.1653, 0.742], ["O", 0.5681, 0.3219, 0.7635], ["Pr", 0.8106, 0.6118, 0.7253], ["O", 0.5387, 0.3791, 0.8327], ["O", 0.3864, 0.9756, 0.8742], ["Ta", 0.0002, 0.256, 0.8743], ["Pr", 0.1586, 0.1767, 0.9307], ["O", 0.6128, 0.9775, 0.7172], ["Pr", 0.8908, 0.1872, 0.798], ["Ta", 0.2575, 0.5017, 0.7967], ["O", 0.6834, 0.5795, 0.9097], ["Pr", 0.4636, 0.1223, 0.9292], ["O", 0.0764, 0.8412, 0.8588], ["O", 0.5336, 0.1618, 0.6799], ["O", 0.6483, 0.3009, 0.9591], ["O", 0.2345, 0.3991, 0.7091], ["O", 0.882, 0.2193, 0.6988], ["O", 0.8159, 0.3348, 0.8172], ["Pr", 0.7331, 0.4659, 0.7943], ["O", 0.686, 0.6468, 0.7642], ["O", 0.8634, 0.9698, 0.6996], ["O", 0.9947, 0.9913, 0.9599], ["O", 0.327, 0.6653, 0.6329], ["Pr", 0.2571, 0.4375, 0.6627], ["O", 0.3665, 0.9281, 0.7522], ["O", 0.4433, 0.6328, 0.9154], ["Pr", 0.4139, 0.7651, 0.7272], ["O", 0.0755, 0.3539, 0.8385], ["O", 0.8421, 0.6472, 0.9601], ["O", 0.8937, 0.4887, 0.6962]]}, "structure_after_r2scan": {"lattice_angstrom": [[9.567, 5.524, 0.0], [-9.567, 5.524, 0.0], [0.0, 0.0, 47.124]], "sites_fractional": [["Ga", 0.9995, 0.5029, 0.5995], ["Ga", 0.174, 0.8415, 0.5976], ["Ga", 0.0031, 0.0014, 0.5867], ["Ga", 0.1611, 0.3306, 0.5983], ["Ga", 0.3277, 0.6628, 0.5933], ["Ga", 0.3375, 0.1701, 0.5949], ["Ga", 0.4943, 0.4982, 0.5958], ["Ga", 0.6607, 0.8294, 0.5954], ["Ga", 0.502, 0.0032, 0.594], ["Ga", 0.6686, 0.3387, 0.5949], ["Ga", 0.8342, 0.6738, 0.5972], ["Ga", 0.8359, 0.1637, 0.5981], ["N", 0.1642, 0.6698, 0.5829], ["N", 0.3361, 0.0033, 0.581], ["N", 0.1694, 0.1697, 0.5815], ["N", 0.3273, 0.4963, 0.5818], ["N", 0.4973, 0.8321, 0.5814], ["N", 0.5007, 0.3364, 0.5812], ["N", 0.6639, 0.6663, 0.5822], ["N", 0.831, 0.9957, 0.5819], ["N", 0.6712, 0.1689, 0.5825], ["N", 0.8375, 0.5085, 0.5826], ["N", 0.0044, 0.8344, 0.5818], ["N", 0.9974, 0.334, 0.5833], ["Ga", 0.1649, 0.6664, 0.5412], ["Ga", 0.3333, 0.0, 0.5403], ["Ga", 0.1697, 0.1701, 0.5396], ["Ga", 0.3325, 0.4989, 0.5406], ["Ga", 0.4994, 0.8331, 0.5401], ["Ga", 0.5007, 0.3343, 0.5403], ["Ga", 0.6663, 0.666, 0.5408], ["Ga", 0.8307, 0.9999, 0.5397], ["Ga", 0.6678, 0.1676, 0.5409], ["Ga", 0.8349, 0.5015, 0.5414], ["Ga", 0.0005, 0.8305, 0.5399], ["Ga", 0.9997, 0.3342, 0.5418], ["N", 0.0, 0.5, 0.5267], ["N", 0.1667, 0.8333, 0.5267], ["N", 0.0, 0.0, 0.5267], ["N", 0.1667, 0.3333, 0.5267], ["N", 0.3333, 0.6667, 0.5267], ["N", 0.3333, 0.1667, 0.5267], ["N", 0.5, 0.5, 0.5267], ["N", 0.6667, 0.8333, 0.5267], ["N", 0.5, 0.0, 0.5267], ["N", 0.6667, 0.3333, 0.5267], ["N", 0.8333, 0.6667, 0.5267], ["N", 0.8333, 0.1667, 0.5267], ["Ga", 0.0, 0.5, 0.4852], ["Ga", 0.1667, 0.8333, 0.4852], ["Ga", 0.0, 0.0, 0.4852], ["Ga", 0.1667, 0.3333, 0.4852], ["Ga", 0.3333, 0.6667, 0.4852], ["Ga", 0.3333, 0.1667, 0.4852], ["Ga", 0.5, 0.5, 0.4852], ["Ga", 0.6667, 0.8333, 0.4852], ["Ga", 0.5, 0.0, 0.4852], ["Ga", 0.6667, 0.3333, 0.4852], ["Ga", 0.8333, 0.6667, 0.4852], ["Ga", 0.8333, 0.1667, 0.4852], ["N", 0.1667, 0.6667, 0.4716], ["N", 0.3333, 1.0, 0.4716], ["N", 0.1667, 0.1667, 0.4716], ["N", 0.3333, 0.5, 0.4716], ["N", 0.5, 0.8333, 0.4716], ["N", 0.5, 0.3333, 0.4716], ["N", 0.6667, 0.6667, 0.4716], ["N", 0.8333, 1.0, 0.4716], ["N", 0.6667, 0.1667, 0.4716], ["N", 0.8333, 0.5, 0.4716], ["N", 0.0, 0.8333, 0.4716], ["N", 1.0, 0.3333, 0.4716], ["Ga", 0.1667, 0.6667, 0.4301], ["Ga", 0.3333, 1.0, 0.4301], ["Ga", 0.1667, 0.1667, 0.4301], ["Ga", 0.3333, 0.5, 0.4301], ["Ga", 0.5, 0.8333, 0.4301], ["Ga", 0.5, 0.3333, 0.4301], ["Ga", 0.6667, 0.6667, 0.4301], ["Ga", 0.8333, 1.0, 0.4301], ["Ga", 0.6667, 0.1667, 0.4301], ["Ga", 0.8333, 0.5, 0.4301], ["Ga", 0.0, 0.8333, 0.4301], ["Ga", 1.0, 0.3333, 0.4301], ["N", 0.0, 0.5, 0.4165], ["N", 0.1667, 0.8333, 0.4165], ["N", 0.0, 0.0, 0.4165], ["N", 0.1667, 0.3333, 0.4165], ["N", 0.3333, 0.6667, 0.4165], ["N", 0.3333, 0.1667, 0.4165], ["N", 0.5, 0.5, 0.4165], ["N", 0.6667, 0.8333, 0.4165], ["N", 0.5, 0.0, 0.4165], ["N", 0.6667, 0.3333, 0.4165], ["N", 0.8333, 0.6667, 0.4165], ["N", 0.8333, 0.1667, 0.4165], ["Ga", 0.0, 0.5, 0.3749], ["Ga", 0.1667, 0.8333, 0.3749], ["Ga", 0.0, 0.0, 0.3749], ["Ga", 0.1667, 0.3333, 0.3749], ["Ga", 0.3333, 0.6667, 0.3749], ["Ga", 0.3333, 0.1667, 0.3749], ["Ga", 0.5, 0.5, 0.3749], ["Ga", 0.6667, 0.8333, 0.3749], ["Ga", 0.5, 0.0, 0.3749], ["Ga", 0.6667, 0.3333, 0.3749], ["Ga", 0.8333, 0.6667, 0.3749], ["Ga", 0.8333, 0.1667, 0.3749], ["N", 0.1667, 0.6667, 0.3614], ["N", 0.3333, 1.0, 0.3614], ["N", 0.1667, 0.1667, 0.3614], ["N", 0.3333, 0.5, 0.3614], ["N", 0.5, 0.8333, 0.3614], ["N", 0.5, 0.3333, 0.3614], ["N", 0.6667, 0.6667, 0.3614], ["N", 0.8333, 1.0, 0.3614], ["N", 0.6667, 0.1667, 0.3614], ["N", 0.8333, 0.5, 0.3614], ["N", 0.0, 0.8333, 0.3614], ["N", 1.0, 0.3333, 0.3614], ["H", 0.3333, 1.0, 0.3397], ["H", 0.1667, 0.1667, 0.3397], ["H", 0.3333, 0.5, 0.3397], ["H", 0.5, 0.8333, 0.3397], ["H", 0.6667, 0.6667, 0.3397], ["H", 0.6667, 0.1667, 0.3397], ["H", 0.8333, 0.5, 0.3397], ["H", 0.0, 0.8333, 0.3397], ["H", 1.0, 0.3333, 0.3397], ["Ga", 0.9947, 0.4971, 0.9957], ["Ga", 0.1665, 0.8327, 0.0063], ["Ga", 0.0032, 0.0034, 0.9978], ["Ga", 0.1708, 0.3395, 0.9968], ["Ga", 0.3349, 0.6663, 0.0014], ["Ga", 0.3335, 0.171, 0.9984], ["Ga", 0.5015, 0.4991, 0.0018], ["Ga", 0.6648, 0.8288, 0.9995], ["Ga", 0.5036, 0.9978, 0.0008], ["Ga", 0.6645, 0.3333, 0.9968], ["Ga", 0.8331, 0.662, 0.9978], ["Ga", 0.8341, 0.1671, 0.006], ["N", 0.1632, 0.6628, 0.0131], ["N", 0.3359, 0.0011, 0.013], ["N", 0.1663, 0.1703, 0.0127], ["N", 0.3343, 0.5004, 0.014], ["N", 0.5016, 0.8326, 0.0148], ["N", 0.5007, 0.3316, 0.0139], ["N", 0.6705, 0.6673, 0.0136], ["N", 0.8328, 0.9979, 0.0128], ["N", 0.6668, 0.1673, 0.0136], ["N", 0.8323, 0.4963, 0.0127], ["N", 0.9996, 0.8345, 0.0131], ["N", 0.0019, 0.3353, 0.0126], ["Ga", 0.1655, 0.6641, 0.0551], ["Ga", 0.335, 0.0022, 0.0552], ["Ga", 0.1669, 0.1679, 0.0539], ["Ga", 0.3332, 0.4991, 0.055], ["Ga", 0.5006, 0.8331, 0.0554], ["Ga", 0.5006, 0.3329, 0.0547], ["Ga", 0.6675, 0.6666, 0.0547], ["Ga", 0.8332, 0.9982, 0.055], ["Ga", 0.6658, 0.1679, 0.0553], ["Ga", 0.833, 0.4991, 0.0537], ["Ga", 0.9977, 0.8332, 0.055], ["Ga", 0.0026, 0.3358, 0.0546], ["N", 0.0, 0.5, 0.0687], ["N", 0.1667, 0.8333, 0.0687], ["N", 0.0, 0.0, 0.0687], ["N", 0.1667, 0.3333, 0.0687], ["N", 0.3333, 0.6667, 0.0687], ["N", 0.3333, 0.1667, 0.0687], ["N", 0.5, 0.5, 0.0687], ["N", 0.6667, 0.8333, 0.0687], ["N", 0.5, 0.0, 0.0687], ["N", 0.6667, 0.3333, 0.0687], ["N", 0.8333, 0.6667, 0.0687], ["N", 0.8333, 0.1667, 0.0687], ["Ga", 0.0, 0.5, 0.1102], ["Ga", 0.1667, 0.8333, 0.1102], ["Ga", 0.0, 0.0, 0.1102], ["Ga", 0.1667, 0.3333, 0.1102], ["Ga", 0.3333, 0.6667, 0.1102], ["Ga", 0.3333, 0.1667, 0.1102], ["Ga", 0.5, 0.5, 0.1102], ["Ga", 0.6667, 0.8333, 0.1102], ["Ga", 0.5, 0.0, 0.1102], ["Ga", 0.6667, 0.3333, 0.1102], ["Ga", 0.8333, 0.6667, 0.1102], ["Ga", 0.8333, 0.1667, 0.1102], ["N", 0.1667, 0.6667, 0.1238], ["N", 0.3333, 1.0, 0.1238], ["N", 0.1667, 0.1667, 0.1238], ["N", 0.3333, 0.5, 0.1238], ["N", 0.5, 0.8333, 0.1238], ["N", 0.5, 0.3333, 0.1238], ["N", 0.6667, 0.6667, 0.1238], ["N", 0.8333, 1.0, 0.1238], ["N", 0.6667, 0.1667, 0.1238], ["N", 0.8333, 0.5, 0.1238], ["N", 0.0, 0.8333, 0.1238], ["N", 1.0, 0.3333, 0.1238], ["Ga", 0.1667, 0.6667, 0.1653], ["Ga", 0.3333, 1.0, 0.1653], ["Ga", 0.1667, 0.1667, 0.1653], ["Ga", 0.3333, 0.5, 0.1653], ["Ga", 0.5, 0.8333, 0.1653], ["Ga", 0.5, 0.3333, 0.1653], ["Ga", 0.6667, 0.6667, 0.1653], ["Ga", 0.8333, 1.0, 0.1653], ["Ga", 0.6667, 0.1667, 0.1653], ["Ga", 0.8333, 0.5, 0.1653], ["Ga", 0.0, 0.8333, 0.1653], ["Ga", 1.0, 0.3333, 0.1653], ["N", 0.0, 0.5, 0.1789], ["N", 0.1667, 0.8333, 0.1789], ["N", 0.0, 0.0, 0.1789], ["N", 0.1667, 0.3333, 0.1789], ["N", 0.3333, 0.6667, 0.1789], ["N", 0.3333, 0.1667, 0.1789], ["N", 0.5, 0.5, 0.1789], ["N", 0.6667, 0.8333, 0.1789], ["N", 0.5, 0.0, 0.1789], ["N", 0.6667, 0.3333, 0.1789], ["N", 0.8333, 0.6667, 0.1789], ["N", 0.8333, 0.1667, 0.1789], ["Ga", 0.0, 0.5, 0.2205], ["Ga", 0.1667, 0.8333, 0.2205], ["Ga", 0.0, 0.0, 0.2205], ["Ga", 0.1667, 0.3333, 0.2205], ["Ga", 0.3333, 0.6667, 0.2205], ["Ga", 0.3333, 0.1667, 0.2205], ["Ga", 0.5, 0.5, 0.2205], ["Ga", 0.6667, 0.8333, 0.2205], ["Ga", 0.5, 0.0, 0.2205], ["Ga", 0.6667, 0.3333, 0.2205], ["Ga", 0.8333, 0.6667, 0.2205], ["Ga", 0.8333, 0.1667, 0.2205], ["N", 0.1667, 0.6667, 0.234], ["N", 0.3333, 1.0, 0.234], ["N", 0.1667, 0.1667, 0.234], ["N", 0.3333, 0.5, 0.234], ["N", 0.5, 0.8333, 0.234], ["N", 0.5, 0.3333, 0.234], ["N", 0.6667, 0.6667, 0.234], ["N", 0.8333, 1.0, 0.234], ["N", 0.6667, 0.1667, 0.234], ["N", 0.8333, 0.5, 0.234], ["N", 0.0, 0.8333, 0.234], ["N", 1.0, 0.3333, 0.234], ["H", 0.3333, 1.0, 0.2557], ["H", 0.1667, 0.1667, 0.2557], ["H", 0.3333, 0.5, 0.2557], ["H", 0.5, 0.8333, 0.2557], ["H", 0.6667, 0.6667, 0.2557], ["H", 0.6667, 0.1667, 0.2557], ["H", 0.8333, 0.5, 0.2557], ["H", 0.0, 0.8333, 0.2557], ["H", 1.0, 0.3333, 0.2557], ["O", 0.227, 0.7034, 0.8724], ["Ta", 0.7898, 0.0893, 0.7344], ["Ta", 0.7553, 0.9726, 0.88], ["Ta", 0.4961, 0.8278, 0.9399], ["Pr", 0.6659, 0.5191, 0.6602], ["Pr", 0.3771, 0.1182, 0.7914], ["O", 0.9473, 0.8159, 0.6919], ["Pr", 0.0273, 0.4207, 0.735], ["O", 0.3429, 0.686, 0.9631], ["O", 0.1484, 0.6683, 0.7198], ["O", 0.9711, 0.4091, 0.8912], ["Pr", 0.81, 0.2977, 0.6622], ["Ta", 0.5068, 0.5188, 0.9253], ["O", 0.9311, 0.9773, 0.8114], ["O", 0.6219, 0.9374, 0.9085], ["O", 0.7824, 0.2146, 0.762], ["O", 0.8334, 0.857, 0.8832], ["O", 0.0722, 0.4234, 0.7828], ["O", 0.4892, 0.9842, 0.6332], ["O", 0.3371, 0.839, 0.922], ["Pr", 0.7033, 0.6393, 0.8562], ["O", 0.3783, 0.5924, 0.8316], ["O", 0.9543, 0.8457, 0.7557], ["O", 0.145, 0.9333, 0.8005], ["O", 0.0002, 0.5082, 0.6385], ["O", 0.6393, 0.8382, 0.6353], ["O", 0.8152, 0.142, 0.8565], ["O", 0.5072, 0.4954, 0.9633], ["O", 0.6325, 0.8546, 0.8519], ["O", 0.4821, 0.4993, 0.6344], ["Pr", 0.4163, 0.838, 0.8406], ["O", 0.4822, 0.7163, 0.6844], ["O", 0.3268, 0.1667, 0.9605], ["Pr", 0.816, 0.4646, 0.9233], ["O", 0.4136, 0.3465, 0.9072], ["O", 0.8395, 0.1299, 0.6362], ["Pr", 0.3206, 0.3587, 0.8479], ["O", 0.1815, 0.9879, 0.9129], ["O", 0.2935, 0.3761, 0.7959], ["O", 0.7494, 0.9387, 0.7675], ["O", 0.3587, 0.8659, 0.6783], ["O", 0.283, 0.1406, 0.8333], ["O", 0.2069, 0.681, 0.8091], ["Pr", 0.0675, 0.7052, 0.6732], ["O", 0.6393, 0.8183, 0.9608], ["Ta", 0.364, 0.0448, 0.6591], ["Ta", 0.8176, 0.8242, 0.7822], ["O", 0.0455, 0.6987, 0.9111], ["O", 0.1879, 0.3665, 0.8943], ["Ta", 0.4666, 0.8124, 0.6536], ["O", 0.1935, 0.8746, 0.636], ["O", 0.356, 0.6188, 0.7652], ["O", 0.9872, 0.1674, 0.7475], ["O", 0.0781, 0.1423, 0.8557], ["O", 0.9063, 0.5559, 0.7573], ["O", 0.1808, 0.3652, 0.9585], ["Pr", 0.0778, 0.0406, 0.7243], ["O", 0.5111, 0.0617, 0.8186], ["O", 0.81, 0.5231, 0.8683], ["Pr", 0.4067, 0.4261, 0.7458], ["O", 0.2551, 0.0404, 0.6895], ["Ta", 0.2173, 0.8575, 0.8924], ["Pr", 0.8598, 0.9349, 0.6591], ["O", 0.6785, 0.3574, 0.6329], ["Pr", 0.1758, 0.5531, 0.9247], ["Pr", 0.0137, 0.5594, 0.8491], ["Ta", 0.0929, 0.9965, 0.8345], ["Pr", 0.9296, 0.8248, 0.9266], ["Pr", 0.631, 0.2503, 0.854], ["O", 0.5202, 0.9878, 0.962], ["O", 0.9964, 0.489, 0.9575], ["Pr", 0.4846, 0.1464, 0.7254], ["O", 0.1521, 0.3059, 0.6361], ["O", 0.6502, 0.2605, 0.9011], ["Pr", 0.122, 0.7556, 0.7707], ["O", 0.3502, 0.1659, 0.6333], ["O", 0.5642, 0.4897, 0.7054], ["O", 0.8195, 0.6982, 0.8125], ["O", 0.9305, 0.1194, 0.903], ["O", 0.8379, 0.7211, 0.6351], ["O", 0.2949, 0.1825, 0.7426], ["O", 0.5514, 0.3164, 0.7626], ["Pr", 0.8014, 0.6305, 0.7245], ["O", 0.5538, 0.4071, 0.8355], ["O", 0.391, 0.9938, 0.8756], ["Ta", 0.0111, 0.273, 0.8756], ["Pr", 0.1673, 0.1906, 0.93], ["O", 0.5932, 0.9987, 0.724], ["Pr", 0.8991, 0.2066, 0.8028], ["Ta", 0.2589, 0.5299, 0.7985], ["O", 0.6857, 0.5995, 0.9108], ["Pr", 0.4709, 0.1297, 0.9295], ["O", 0.0892, 0.858, 0.8587], ["O", 0.5382, 0.1696, 0.6769], ["O", 0.6534, 0.3104, 0.9589], ["O", 0.2341, 0.4259, 0.7134], ["O", 0.85, 0.2453, 0.7075], ["O", 0.8231, 0.3614, 0.8209], ["Pr", 0.729, 0.4598, 0.7915], ["O", 0.6767, 0.6502, 0.7651], ["O", 0.8462, 0.9973, 0.7033], ["O", 0.9989, 0.0039, 0.9596], ["O", 0.3278, 0.6608, 0.634], ["Pr", 0.3027, 0.4594, 0.6664], ["O", 0.3368, 0.9365, 0.7528], ["O", 0.4406, 0.6429, 0.9161], ["Pr", 0.3922, 0.7783, 0.7266], ["O", 0.084, 0.3767, 0.8396], ["O", 0.8478, 0.6571, 0.9601], ["O", 0.8492, 0.5102, 0.6878]]}, "definitions": "The barrier for holes is the channel's valence edge less the insulator's, and that for electrons is the insulator's conduction edge less the channel's. By our own rule, the glass's valence edge passes over one filled level for every 20 anions, which in oxides usually puts it 0.2 to 0.7 eV under the highest, and with nitrogen can put it further. Its conduction edge passes over up to as many empty levels that are spread over fewer than ten atoms.", "run_times": ["r²SCAN and HSE06 on the channel's crystal in our DFT code (4 atoms): 11 s on 16 vCPUs (Intel Xeon).", "melt, quench and vibrations of the glass with PET-MAD, 6 runs (95 atoms): 2,023 to 2,176 s each on 4 vCPUs (AMD EPYC).", "r²SCAN relaxation of the glass in our DFT code, 6 runs (95 atoms): 211 to 457 s each on 16 vCPUs (Intel Xeon).", "levels of the glass in our DFT code, once with HSE06 and twice with dielectric-dependent PBE0, 6 runs (95 atoms): 240 to 368 s each on 16 vCPUs (AMD EPYC, Intel Xeon).", "melt and quench of the insulator on the channel with PET-MAD, 10 runs (278 atoms): 973 to 2,701 s each on 16 vCPUs (AMD EPYC).", "r²SCAN relaxation of the stack in our DFT code, 10 runs (368 atoms): 512 to 1,136 s each on 16 vCPUs (Intel Xeon)."]}